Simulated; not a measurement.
{"formula": "TiCuAg", "space_group": "P4/nmm", "property": "optical response and colour of a metal", "method": {"name": "r²SCAN", "program": "dft", "known_error": "In our tests on 21 metals, its reflectance near 633 nm missed the measured one by 4 percentage points in the median, but by 19 to 28 in copper, TiN and AuAl₂, and in an earlier test by 38 in VN."}, "notes": ["The spectrum is that of independent particles, without local fields or spin–orbit coupling. The free electrons' damping isn't calculated, but taken as 0.1 eV. The transitions between bands are smeared by 0.1 eV, and their lifetimes, which would smooth peaks and dips, are left out.", "A reflectance is a flat surface's at normal incidence, and the colour is that of its mirror reflection in daylight. They and ε are means over polarisations. The film is free-standing and has that mean ε, and the sunlight is AM1.5G. The sphere is far smaller than the wavelength, and a value for a range is a mean over photon energy.", "r²SCAN puts the filled d bands of Cu and Ag too high, so any transitions from them begin too low, in a true metal by some tenths of an eV.", "The lowest plasmon is taken as the first energy at which ε₁ rises through zero with an ε₂ under 2, or under 5 if that zero is sharp. The strongest peak of energy loss can lie far higher. Over 8 eV ε₁ often grazes zero, so the plasmon can be many eV wide, and another zero could have counted. Its energy hasn't been tested against measurement."], "structure": {"origin_choice": 2, "cell": {"a": 2.939, "c": 10.625}, "sites": [["Ti", "2c", 0.25, 0.25, 0.0881], ["Cu", "2c", 0.25, 0.25, 0.757], ["Ag", "2c", 0.25, 0.25, 0.4041]], "relaxed_in": "r²SCAN", "starting_structure": "a calculated one from the Alexandria database"}, "values": {"unscreened_plasma_energy_of_free_electrons_eV": 3.81, "least_unscreened_plasma_energy_over_polarisations_eV": 3.33, "polarisation_of_plasmon_and_onset": "across c", "lowest_plasmon_eV": 10.5, "interband_onset_eV": null, "reflectance_percent": {"450 nm": 56, "550 nm": 69, "633 nm": 69, "650 nm": 69}, "permittivity_at_633_nm": {"ε1": -13, "ε2": 28}, "interband_ε2": {"0.5 eV": 63, "0.75 eV": 77, "1 eV": 44, "1.25 eV": 36, "1.5 eV": 35, "2 eV": 26, "3 eV": 12, "5 eV": 6.1}, "plasmonic_quality_−ε1/ε2_at_633_nm": 0.48, "colour_CIELAB": {"L*": 86, "a*": -4, "b*": 10, "C*": 10}, "sunlight_absorbed_by_an_opaque_piece_percent": 35, "daylight_through_a_10_nm_film_percent": 19, "width_of_hyperbolic_range_eV": 0.0, "absorption_of_a_small_sphere_in_water_um2_per_um3": {"400 to 700 nm": 17, "700 to 1350 nm": 3.8}, "mean_interband_ε2_from_800_to_2500_nm": 50}, "ground_state": {"method": "r²SCAN", "program": "dft", "energy_above_hull_meV_per_atom": 69, "magnetic_order": "none"}, "notes_on_the_results": {"notes": ["The free electrons' plasma energy is 3.81 eV (4.0 across c and 3.3 along c). The plasmon is given for light polarised across c, where the crystal conducts best. That polarisation's ε₁ first rises through zero at 0.47 eV, but with an ε₂ of 50 that is too damped to count as a plasmon. The lowest zero that is sharp, or has little loss, is the plasmon at 10.50 eV.", "Up to 8 eV, the mean ε₂ of the transitions between bands has a local peak of 75 at 0.7 eV. For light polarised across c, the ε₂ of the transitions between bands is already over 1 at 0.3 eV, the lowest energy that is looked at, so no onset is given. A clear window, in which it stays under 1 just above the plasmon, is looked for only where the plasmon lies under 5 eV.", "The absorption of a small sphere of it in water has no strong, clear peak between 0.5 and 5 eV, but rises to 89 μm² per μm³ by 5 eV. The sphere's plasmon needs ε₁ near −3.5 and a small ε₂.", "From 3.51 eV to 3.86 eV, ε₁ is negative for one polarisation and positive for another, and that is the widest of several such stretches. But to count as hyperbolic it has to be larger in size than ε₂ in both, and no such range is 0.05 eV wide. Within that stretch it comes nearest at 3.64 eV, where ε is −3.5 + 9.7i across c and 1.9 + 9.5i along c."]}, "run_times": {"this_property": ["r²SCAN single point with independent-particle optics (6 atoms, 676 k-points, 338-point k-mesh for the optics, 91 bands, k·p interpolation between the k-points): 61 s on 4 vCPUs (AMD EPYC)."]}}